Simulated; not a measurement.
{"formula": "Mn2TiGe", "space_group": "Fm-3m", "property": "magnetic moments under pressure", "method": {"name": "r²SCAN, from cells of slightly less and more volume with the shape and atoms relaxed, at 0 K", "program": "dft", "known_error": "In our tests of r²SCAN on three strongly magnetic metals, the net moment's fall with pressure was within 12% of the measured one in two of them, but three times too small in YFe₂, and in 29 crystals whose d ln m/d ln V was 1 or more, another meta-GGA found no magnetic order in half, and typically differed by a factor of two in the rest."}, "notes": ["r²SCAN can give V, Cr or Mn moments that are too large, or that the real metal lacks, and may then make it far too soft. In one test, on ten metals in which a third or more of the atoms were of those elements and had at least 1 μB, three bulk moduli were 24 to 43% below the measured ones, and the rest within 18%.", "The remaining notes are on the crystal's structure and ground state.", "r²SCAN can give a metal moments that are too large, or that the real one lacks, and can choose the wrong order.", "r²SCAN's large moments on Mn made several metals' volumes over 5% too large in our tests."], "structure": {"cell": {"a": 6.075}, "sites": [["Mn", "8c", 0.25, 0.25, 0.25], ["Ti", "4a", 0, 0, 0], ["Ge", "4b", 0.5, 0.5, 0.5]], "relaxed_in": "r²SCAN", "starting_structure": "a calculated one from the Alexandria database"}, "values": {"log_moment_slope_with_log_volume": 1.22, "hydrostatic_bulk_modulus_GPa": 96.7}, "ground_state": {"method": "r²SCAN", "program": "dft", "energy_above_hull_meV_per_atom": 160, "magnetic_order": "ferrimagnetic"}, "notes_on_the_results": {"notes": ["With 2% less and more volume (steps of 0.02 in ln V), and the shape and atoms relaxed, in the same magnetic order, the pressure changes by +2.02 and −1.85 GPa, which is a bulk modulus of 96.7 GPa.", "The integral of the spin density's size, which is 2.03 μB per atom, changes by −2.50% when squeezed and by +2.38% when stretched, so d ln m/d ln V is 1.22. The net moment changes by −0.112 and +0.107 μB per formula unit."]}, "run_times": {"this_property": ["r²SCAN relaxation in a fixed cell, 3 runs (4 atoms, 16×16×16 k-mesh, spin-polarised, 1 step): 5 to 7 s each on 16 vCPUs (AMD EPYC), summing to 17 s."]}}